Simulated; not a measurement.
{"material": "amorphous SiO₂/largely crystalline HfO₂ with an oxide layer of Sm", "family": "dipole layers between amorphous silica and largely crystalline hafnia", "design": {"dopant": "Sm", "codopant": null, "share": 50}, "added_cations_1e14_per_cm2": {"Sm": 7.26}, "method": "Learned potentials made this structure. NEP89 quenched the two films, and PET-MAD relaxed them, and then, with every mass set to 25 u, melted the middle of the stack at 5000 K, held it at 3200 K for 4.5 ps, cooled it to 1400 K in 9 ps and then to 100 K, and relaxed it. r²SCAN in our DFT code at 500 eV (PAW, Γ point, dipole correction) then relaxed it for up to 12 steps, towards 0.12 eV/Å. Atoms tagged 0 stayed where the potentials put them, and those tagged 2 moved as one body. The undoped stacks' and crystalline oxides' values were calculated beforehand in our DFT code, with the same PAW files. A threshold shift is the vacuum step of a blank, which is the same stack with a layer of HfO₂, less this stack's. The learned potential is poor for open 4f shells, so it melted Y in place of Sm, and only the DFT relaxation tells the two apart. There Sm is trivalent, with its 4f electrons held in the core, so their levels are left out of the gap.", "check_against_measurements": "This method missed its check: for six elements, differences between mean shifts were 0.32 V off, where 0.25 was allowed and predicting no change gives 0.44. That supports a large change's direction, and not its size. The other quantities are unchecked. No measured shift was compared for Sm.", "limits": "There is no silicon channel, gate metal or fixed charge, and the layer was put at the interface by hand. The potentials have no explicit long-range electrostatics. PET-MAD's energies favour large dipoles more than r²SCAN's do, so it probably exaggerates differences between layers. The slab's free faces can set its gap. The melt's height is fixed by an assumed volume for each oxide, which the added thickness mostly repeats.", "note": "This is one small glass. Its step scatters from glass to glass by 0.6 to 1.2 V, depending on the layer, so only the mean of many is a prediction. A state's shares are as our DFT code divides it among the atoms, and another division would give other shares.", "caution": "Some of these results are doubtful; see the notes after them.", "zero_of_the_shifts": "The blank only adds HfO₂ to HfO₂, which should shift nothing, yet its vacuum step lies 0.26 ± 0.05 V from that of the stack with no layer, for an unknown cause. So the zero of these shifts is unsure by about that much, and those from the blank were mostly more negative than the measured ones.", "threshold_shift_of_all_cells_V": {"mean": -0.612, "standard_error": 0.08, "cells": 127, "mean_from_the_stack_with_no_layer": -0.344}, "r2SCAN": {"vacuum_step_hafnia_less_silica_eV": -0.537, "slab_gap_eV": 4.038, "highest_filled_state_shares": {"O": 0.96, "Si": 0.0, "Hf": 0.04, "Sm": 0.0}, "lowest_empty_state_shares": {"O": 0.51, "Si": 0.02, "Hf": 0.41, "Sm": 0.06}, "threshold_shift_V": -1.107, "largest_force_left_eV_per_angstrom": 1.049, "dopants": {"Sm": {"effective_coordination_number": 5.46, "oxygen_bond_angstrom": 2.354, "share_of_its_oxygens_on_Si": 0.46, "share_of_its_oxygens_on_Hf": 0.46}}, "Si_O_Si_bridges": 42, "oxygens_on_one_Si": 12, "O_O_bonds": 0}, "structure_from_the_learned_potentials": {"cell_angstrom": [10.5, 10.5, 29.0], "elements": "O Si Si O O Si Si O O Si O O Si O O O O O Si O O O O O O O O O Si O O Si O O O Si Si O O O Si O O O Si O O Si O O Si Si Si O Si O O O O Si O O Si Si Si O Si Si O O O O O O Hf O Hf Hf O O O O Hf Hf O Hf O O O O O O Hf Hf O O Hf Hf O O Hf O O Hf Hf O O O O Hf Hf O O Hf O O Hf O O O O O Hf O O Hf O Hf O Hf O O O O Hf O O O Hf O O O O Hf O O O O Sm Sm Sm O Sm O Sm O O O Sm O Sm Sm O O", "tags": "01110100000101101000111101010101000000001111011110100011100101011101100111221122212122111222121122112212222111121121112212121211122222121122112111111111111111111111", "positions_angstrom": [[0.079, 10.281, 7.563], [3.886, 2.045, 16.605], [8.915, 6.512, 12.028], [0.967, 3.761, 9.712], [1.404, 2.57, 7.359], [7.206, 3.256, 8.941], [5.028, 10.358, 6.927], [2.867, 2.865, 5.249], [10.083, 4.404, 7.582], [9.795, 4.608, 5.971], [2.537, 8.238, 8.331], [9.589, 5.16, 11.422], [1.362, 2.436, 5.738], [9.075, 9.513, 11.676], [4.105, 8.538, 10.634], [9.0, 10.304, 5.404], [8.222, 7.254, 10.742], [5.268, 10.115, 8.506], [1.043, 3.939, 8.159], [8.203, 4.44, 5.62], [8.589, 9.214, 9.073], [7.779, 6.496, 13.171], [1.07, 9.379, 12.965], [0.64, 8.818, 10.229], [4.459, 1.349, 6.624], [3.687, 6.741, 13.306], [0.972, 0.906, 5.347], [6.549, 9.334, 10.786], [0.024, 10.211, 5.925], [4.071, 5.18, 9.591], [4.045, 9.175, 6.394], [6.424, 2.392, 11.463], [6.815, 3.069, 7.403], [0.403, 8.743, 5.404], [2.076, 5.134, 7.764], [9.358, 0.05, 8.615], [3.682, 5.298, 7.986], [0.218, 3.483, 5.21], [10.279, 6.094, 5.521], [7.656, 1.917, 5.284], [5.541, 5.031, 10.422], [1.79, 4.737, 12.013], [5.868, 4.505, 14.963], [5.197, 1.505, 15.89], [0.621, 7.326, 6.144], [6.667, 4.755, 9.312], [8.03, 2.237, 11.811], [5.039, 9.736, 10.136], [4.597, 0.517, 11.096], [2.228, 7.192, 5.934], [0.106, 8.876, 11.815], [4.264, 2.882, 6.095], [7.805, 0.562, 6.149], [8.265, 0.832, 7.694], [9.282, 2.266, 10.744], [6.404, 2.123, 9.839], [8.725, 3.192, 9.511], [6.435, 10.212, 6.145], [4.238, 3.925, 7.352], [0.509, 4.428, 11.11], [4.31, 6.599, 7.232], [1.329, 6.434, 9.988], [3.308, 7.849, 6.942], [4.521, 0.717, 12.756], [1.122, 7.727, 9.057], [9.745, 0.933, 9.931], [7.058, 3.302, 5.832], [8.082, 8.849, 10.553], [5.464, 6.36, 11.247], [5.545, 3.432, 5.215], [0.199, 7.421, 7.729], [3.284, 1.594, 13.242], [7.478, 0.275, 15.562], [8.579, 3.991, 15.517], [4.265, 3.806, 22.264], [0.383, 3.809, 23.738], [0.342, 9.245, 19.7], [5.877, 9.086, 19.646], [5.681, 5.561, 21.781], [3.151, 5.556, 21.976], [2.825, 0.305, 23.786], [10.464, 9.927, 15.886], [6.929, 2.055, 23.364], [0.412, 5.297, 19.691], [8.402, 5.556, 21.976], [6.93, 9.055, 23.364], [4.461, 5.72, 17.799], [9.769, 8.758, 18.164], [1.648, 4.728, 14.897], [8.074, 7.304, 23.788], [5.634, 3.809, 23.736], [5.678, 2.059, 21.778], [3.165, 4.021, 18.573], [1.68, 9.054, 23.366], [9.952, 5.58, 17.932], [9.982, 7.214, 20.104], [1.68, 5.555, 23.366], [4.266, 7.306, 22.265], [10.247, 7.374, 12.49], [4.542, 4.171, 19.974], [1.68, 2.055, 23.364], [0.384, 0.309, 23.737], [7.116, 7.447, 19.776], [9.517, 3.806, 22.264], [9.516, 7.308, 22.264], [0.383, 7.31, 23.74], [0.429, 2.06, 21.78], [1.367, 0.621, 18.925], [9.715, 0.348, 20.199], [8.548, 7.041, 18.349], [5.778, 5.755, 19.478], [3.152, 9.055, 21.976], [2.184, 8.77, 19.021], [10.453, 4.528, 16.037], [8.075, 0.305, 23.787], [3.465, 3.584, 16.441], [8.569, 10.052, 17.061], [7.173, 5.55, 18.067], [2.824, 7.303, 23.788], [3.151, 2.058, 21.975], [9.567, 3.8, 20.108], [8.401, 9.057, 21.976], [3.243, 0.087, 18.595], [2.826, 3.805, 23.79], [9.525, 1.251, 17.719], [9.515, 0.307, 22.263], [2.722, 0.853, 16.476], [0.049, 2.149, 19.456], [0.74, 3.115, 17.538], [4.265, 0.307, 22.263], [5.633, 0.31, 23.737], [0.431, 5.56, 21.782], [8.402, 2.057, 21.974], [5.633, 7.309, 23.739], [3.245, 7.363, 18.015], [0.43, 9.059, 21.78], [4.539, 9.127, 17.797], [4.933, 9.876, 13.593], [6.93, 5.555, 23.366], [5.68, 9.059, 21.781], [4.536, 7.374, 19.912], [7.081, 10.056, 18.458], [8.076, 3.805, 23.788], [0.649, 1.257, 16.456], [5.638, 3.823, 11.525], [7.786, 8.036, 16.735], [2.1, 5.846, 18.742], [0.004, 2.861, 11.684], [6.916, 2.621, 14.943], [1.682, 3.019, 13.46], [3.907, 5.632, 15.189], [1.659, 3.557, 19.843], [5.602, 7.765, 12.886], [2.576, 7.418, 16.162], [0.743, 8.052, 14.855], [0.276, 2.412, 14.965], [5.698, 7.47, 15.038], [3.948, 2.015, 18.272], [7.502, 6.047, 15.384], [5.901, 1.702, 12.866], [3.1, 6.625, 11.26], [5.684, 9.574, 15.781], [4.425, 0.022, 20.131], [9.9, 6.423, 15.406]]}, "structure_after_r2SCAN": {"cell_angstrom": [10.5, 10.5, 29.0], "elements": "O Si Si O O Si Si O O Si O O Si O O O O O Si O O O O O O O O O Si O O Si O O O Si Si O O O Si O O O Si O O Si O O Si Si Si O Si O O O O Si O O Si Si Si O Si Si O O O O O O Hf O Hf Hf O O O O Hf Hf O Hf O O O O O O Hf Hf O O Hf Hf O O Hf O O Hf Hf O O O O Hf Hf O O Hf O O Hf O O O O O Hf O O Hf O Hf O Hf O O O O Hf O O O Hf O O O O Hf O O O O Sm Sm Sm O Sm O Sm O O O Sm O Sm Sm O O", "tags": "01110100000101101000111101010101000000001111011110100011100101011101100111221122212122111222121122112212222111121121112212121211122222121122112111111111111111111111", "positions_angstrom": [[0.079, 10.281, 7.563], [4.381, 1.806, 16.507], [8.95, 6.48, 11.9], [1.068, 3.69, 9.698], [1.404, 2.57, 7.359], [7.163, 3.222, 8.954], [5.028, 10.358, 6.927], [2.867, 2.865, 5.249], [10.083, 4.404, 7.582], [9.795, 4.608, 5.971], [2.537, 8.238, 8.331], [9.561, 5.25, 11.049], [1.362, 2.436, 5.738], [9.286, 9.548, 11.694], [4.549, 8.339, 10.551], [9.0, 10.304, 5.404], [7.998, 7.416, 10.9], [5.268, 10.115, 8.506], [1.043, 3.939, 8.159], [8.203, 4.44, 5.62], [8.694, 9.175, 9.1], [7.946, 6.255, 13.105], [1.466, 9.073, 12.698], [0.724, 8.772, 10.147], [4.459, 1.349, 6.624], [3.54, 6.903, 13.495], [0.972, 0.906, 5.347], [6.74, 9.698, 10.782], [0.024, 10.211, 5.925], [3.968, 5.212, 9.596], [4.045, 9.175, 6.394], [6.384, 2.201, 11.391], [6.815, 3.069, 7.403], [0.403, 8.743, 5.404], [2.076, 5.134, 7.764], [9.358, 0.05, 8.615], [3.682, 5.298, 7.986], [0.218, 3.483, 5.21], [10.279, 6.094, 5.521], [7.656, 1.917, 5.284], [5.28, 4.778, 10.526], [1.753, 4.884, 11.979], [6.294, 4.218, 14.704], [5.684, 1.283, 15.77], [0.621, 7.326, 6.144], [6.502, 4.625, 9.478], [7.996, 2.327, 11.766], [5.187, 9.735, 10.118], [4.5, 0.372, 11.093], [2.228, 7.192, 5.934], [0.262, 8.786, 11.741], [4.264, 2.882, 6.095], [7.805, 0.562, 6.149], [8.265, 0.832, 7.694], [9.277, 2.366, 10.706], [6.475, 1.963, 9.772], [8.697, 3.235, 9.45], [6.435, 10.212, 6.145], [4.238, 3.925, 7.352], [0.565, 4.619, 10.944], [4.31, 6.599, 7.232], [1.215, 6.322, 9.948], [3.308, 7.849, 6.942], [4.624, 0.489, 12.766], [1.128, 7.648, 9.022], [9.704, 0.983, 9.921], [7.058, 3.302, 5.832], [8.179, 9.002, 10.614], [5.175, 5.898, 11.62], [5.545, 3.432, 5.215], [0.199, 7.421, 7.729], [3.439, 1.364, 13.34], [8.002, -0.02, 15.301], [9.027, 3.726, 15.491], [4.854, 3.59, 22.122], [0.972, 3.592, 23.596], [0.844, 9.02, 19.559], [6.426, 8.899, 19.488], [6.269, 5.344, 21.639], [3.74, 5.339, 21.834], [3.414, 0.088, 23.645], [10.98, 9.716, 15.728], [7.517, 1.839, 23.222], [0.945, 5.054, 19.568], [8.991, 5.34, 21.834], [7.518, 8.838, 23.222], [5.014, 5.485, 17.727], [10.259, 8.553, 18.015], [2.087, 4.512, 14.815], [8.663, 7.088, 23.646], [6.223, 3.592, 23.594], [6.266, 1.842, 21.637], [3.75, 3.764, 18.508], [2.269, 8.837, 23.224], [10.5, 5.357, 17.808], [10.514, 6.99, 19.95], [2.268, 5.338, 23.225], [4.855, 7.09, 22.123], [10.298, 7.306, 12.323], [5.141, 3.92, 19.875], [2.268, 1.839, 23.222], [0.972, 0.092, 23.596], [7.667, 7.264, 19.591], [10.105, 3.59, 22.122], [10.104, 7.091, 22.122], [0.972, 7.094, 23.598], [1.018, 1.843, 21.639], [1.852, 0.369, 18.762], [10.228, 0.124, 20.06], [9.095, 6.834, 18.207], [6.362, 5.522, 19.373], [3.741, 8.838, 21.834], [2.717, 8.546, 19.044], [10.886, 4.27, 15.972], [8.664, 0.088, 23.645], [3.938, 3.341, 16.384], [9.107, 9.806, 16.822], [7.72, 5.335, 17.921], [3.413, 7.086, 23.647], [3.74, 1.841, 21.833], [10.105, 3.573, 19.97], [8.99, 8.84, 21.834], [3.742, -0.149, 18.506], [3.414, 3.589, 23.648], [10.018, 0.978, 17.553], [10.104, 0.09, 22.121], [3.239, 0.594, 16.403], [0.549, 1.909, 19.289], [1.186, 2.84, 17.412], [4.853, 0.09, 22.121], [6.222, 0.094, 23.595], [1.019, 5.344, 21.64], [8.99, 1.841, 21.832], [6.222, 7.093, 23.598], [3.769, 7.105, 18.068], [1.018, 8.843, 21.638], [5.017, 8.866, 17.77], [5.099, 9.661, 13.558], [7.519, 5.338, 23.224], [6.269, 8.843, 21.639], [5.117, 7.139, 19.836], [7.496, 9.875, 18.162], [8.664, 3.588, 23.647], [1.15, 1.009, 16.297], [5.352, 3.426, 11.419], [8.251, 7.82, 16.592], [2.666, 5.575, 18.728], [-0.042, 3.014, 11.632], [7.445, 2.312, 14.698], [1.884, 2.917, 13.212], [4.323, 5.394, 15.164], [2.183, 3.287, 19.674], [5.878, 7.612, 12.792], [3.048, 7.147, 16.267], [1.412, 7.672, 14.716], [0.652, 2.207, 14.861], [6.003, 7.202, 14.952], [4.491, 1.766, 18.172], [7.9, 5.765, 15.356], [6.035, 1.406, 12.76], [2.985, 6.882, 11.411], [6.136, 9.344, 15.778], [4.98, -0.177, 20.0], [10.362, 6.136, 15.264]]}, "notes_on_the_results": {"known_limit": "Where our DFT code holds a lanthanide's 4f shell in the core, it uses pslibrary's PAW files with an added f projector. That projector was set by agreement with VASP, so a repeat in VASP isn't wholly independent. "}, "run_times": ["melt and quench of 2 cells with the learned potential PET-MAD, 64 runs (164 atoms): 2,172 to 5,386 s each on 4 vCPUs (AMD EPYC, Intel Xeon).", "r²SCAN relaxation in our DFT code, 128 runs (164 atoms): 154 to 1,190 s each on 16 vCPUs (AMD EPYC, Intel Xeon).", "HSE06 single point in our DFT code, 4 runs (164 atoms): 457 to 624 s each on 16 vCPUs (AMD EPYC)."]}